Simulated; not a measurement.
{"defect": "interstitial H", "place": "3.8 Å inside the electrode from interface 2", "stack": "monoclinic HfO₂(001) between TaC(001) electrodes", "series": ["Interstitial H, in a stack of monoclinic HfO₂(001) between TaC(001) electrodes, by its depth", "Interstitial H inside the electrode, for monoclinic HfO₂ between electrodes, by the electrode"], "model": "The clean cell has 310 atoms and an area of 132 Å², with sides of 11.5 and 11.6 Å. It repeats the electrode and the oxide with no vacuum, so it's a shorted capacitor with two interfaces, whose outer planes of metal are 19.3 Å apart. The electrode is 5 atomic planes of rock-salt TaC(001). It's strained by +1.8% and +0.5% in the plane, to fit the oxide, which has r²SCAN's lattice. The oxide has its exact formula, with no further oxygen for the electrode. From interface 1 to 2, its planes of 10 cations have 13, 17, 20, 20, 20, 18 and 12 O atoms before, between and after them. The electrode has drawn O outwards, so that the oxide's outer layers are rebuilt and have O vacancies of their own. The learned potential PET-MAD annealed its faces from 2200 K, with springs that kept the electrode whole and the layers from mixing. r²SCAN took the lowest of 2 such stacks, tried 14 local disturbances on it (none of the last round lowered it by over 0.06 eV), and relaxed its atoms and period. It is one model, and a real interface has many structures. ", "method": "Plane-wave PAW DFT, with waves that fade out about a cutoff of 510 eV and end at 561, a shifted 2×2×1 k-mesh and 0.2 eV of Gaussian smearing, extrapolated to none. The meta-GGA r²SCAN relaxed all the atoms. The screened hybrid HSE06, the meta-GGA LAK and the GGA PBEsol are single points on its structures. Each functional's last run had a search for lower electronic states, and a free spin unless a note says otherwise. A hybrid gives the oxide the widest gap of these, and is the least suited to the metal. The learned potential PET-MAD tried it in 14 voids of this region, and relaxed 21 more starts around the best. r²SCAN relaxed 6 of the resulting forms. Before r²SCAN's lowest form was chosen, another learned potential relaxed 64 distortions of the best so far, and r²SCAN relaxed 3 of the new forms that it gave. The lattice is the clean stack's. Every formation energy includes r²SCAN's step to a 4×4×1 mesh, which is +0.04 eV. The oxide's band edges are its bulk's in the same functional, lined up by the potential at its inner atoms. The cell is neutral, so any charge on the defect comes from the electrodes, whose Fermi level sets it. Every value is for this cell's 7.5 × 10¹³ defects per cm², with no correction to a lone defect. Inside the oxide that density favours smaller charges, lowers a positive defect's levels and raises a negative one's. No value has vibrations or temperature.", "known_errors": "Against 10 measured barriers for electrons, in stacks with stoichiometric interfaces, HSE06 was 1.34 eV off on average (42% of their size), mostly too low. That failed our check, as it did no better between like cases than predicting no change. Against 8 measured barriers for electrons, in stacks with oxidised interfaces, HSE06 was 0.80 eV off on average (25% of their size), mostly too low. That failed our check, as it did no better between like cases than predicting no change. A defect's shift of the barrier had the measured sign in 9 of 9 cases in HSE06, as a median over sites, though 7 of those medians were under 0.1 eV. No formation energy or size of a shift was checked. Where this model's barriers differ from a real gate's, a defect inside the oxide can take another charge there, and its energy differs by about its charge times that. In r²SCAN, doubling the cell's area (at one k-point) lowered the formation energies of charged defects inside the oxide by 0.07 to 0.21 eV in HfO₂ (four cases, averaging 3.5% of their mean size) and by 0.4 to 0.5 eV in SiO₂ (three, 23%). It moved two in amorphous Al₂O₃ by −0.1 and +0.7 eV, the second of which had rebuilt the small cell's glass, and two at an interface by up to 0.06 eV. A harder search, from other random starts, agreed within 0.02 eV in 22 of 23 sampled cases, and lowered one O vacancy in a glass by 1.4 eV (23%). Both used only PET-MAD. Further starts from another learned potential lowered 5 of 50 cases by over 0.1 eV, by a median of 0.4 eV (19%) and up to 4.8, and the method says whether this case had those. No search annealed, so a lower form can still be missed, above all in a glass.", "conventions": "A formation energy exchanges atoms with H₂ molecules. Edges and peaks count from the Fermi level, and the near atoms' places from the defect, with z rising through the oxide from interface 1 to 2. The barrier runs from the Fermi level to the oxide's conduction edge. The bands' shift fades towards a far electrode because the two are shorted. The barrier's shift follows that of the bands back to the nearer interface, and a positive one raises the electrode's effective work function.", "formation_energy_eV": {"HSE06": 1.79, "LAK": 1.99, "r²SCAN": 1.77, "PBEsol": 1.54}, "shift_of_that_barrier_eV": {"HSE06": 0.01, "LAK": 0.01, "r²SCAN": 0.01, "PBEsol": 0.01}, "agreement_of_the_functionals": {"formation_energy": "the same sign in all, with a spread of 0.45 eV, or 25% of its mean size", "shift_of_the_barrier": "within 0.02 eV of zero in all, with a spread of 0.00 eV"}, "relaxed_structure": {"r²SCAN": {"bonds_angstrom": {"H311": {"C61": 1.12, "Ta65": 2.02, "Ta72": 2.04, "Ta43": 2.05}}, "largest_move_of_a_host_atom_angstrom": {"within 5 Å": 0.19, "beyond": 0.03}, "near_atoms_angstrom": {"H311": [0.0, 0.0, 0.0], "C61": [-0.76, 0.64], "Ta65": [1.63, 1.01, 0.65], "Ta72": [-0.31, -1.9, 0.66], "Ta43": [-0.81, -1.81], "C38": [-0.32, -1.73, -1.58], "C60": [1.91, -1.28, 0.62], "C31": [1.48, 0.95, -1.62], "Ta42": [1.82, -1.25, -1.55], "Ta73": [-2.96, 0.05, 0.61], "Ta66": [-1.1, 2.75, 0.62], "Ta95": [-0.72, 0.49, 2.91], "C83": [1.5, 0.94, 2.83], "C90": [-0.31, -1.75, 2.83], "C39": [-2.93, 0.04, -1.63], "C32": [-1.12, 2.72, -1.63], "C69": [-2.52, -2.2, 0.62]}}}, "other_minima_without_the_electronic_search": {"r²SCAN": [{"eV_higher": 0.04, "bonded_to": "three Ta and one C"}, {"eV_higher": 0.13, "bonded_to": "three Ta and one C"}, {"bonded_to": "four Ta"}, {"eV_higher": 0.57, "bonded_to": "four Ta"}, {"eV_higher": 0.62, "bonded_to": "four Ta"}]}, "electrons": {"HSE06": {"oxide_edges_nearest_the_defect_in_the_clean_stack_eV": {"valence": -4.69}, "bader_charges": {"H311": -0.17, "C61": -1.56, "Ta65": 1.99, "Ta72": 2.01, "Ta43": 1.93}, "their_changes_from_the_clean_stack": {"C61": 0.45, "Ta65": -0.05, "Ta72": -0.04, "Ta43": -0.07}, "spin_on_the_near_atoms_muB": 0.0, "shift_of_the_oxide's_bands_eV_by_distance_from_that_interface": {"4 Å": 0.01, "7 Å": 0.01, "10 Å": 0.01, "12 Å": 0.01, "15 Å": 0.01}}, "LAK": {"oxide_edges_nearest_the_defect_in_the_clean_stack_eV": {"valence": -4.06}, "bader_charges": {"H311": -0.21, "C61": -1.63, "Ta65": 2.14, "Ta72": 2.15, "Ta43": 2.08}, "their_changes_from_the_clean_stack": {"Ta65": -0.05, "Ta72": -0.05, "Ta43": -0.07}, "spin_on_the_near_atoms_muB": 0.0, "shift_of_the_oxide's_bands_eV_by_distance_from_that_interface": {"4 Å": 0.0, "7 Å": 0.01, "10 Å": 0.01, "12 Å": 0.01, "15 Å": 0.0}}, "r²SCAN": {"oxide_edges_nearest_the_defect_in_the_clean_stack_eV": {"valence": -3.9}, "bader_charges": {"H311": -0.18, "C61": -1.55, "Ta65": 1.98, "Ta72": 1.99, "Ta43": 1.92}, "their_changes_from_the_clean_stack": {"C61": 0.45, "Ta65": -0.05, "Ta72": -0.04, "Ta43": -0.07}, "spin_on_the_near_atoms_muB": 0.0, "shift_of_the_oxide's_bands_eV_by_distance_from_that_interface": {"4 Å": 0.0, "7 Å": 0.01, "10 Å": 0.01, "12 Å": 0.01, "15 Å": 0.0}}, "PBEsol": {"oxide_edges_nearest_the_defect_in_the_clean_stack_eV": {"valence": -3.45}, "bader_charges": {"H311": -0.14, "C61": -1.47, "Ta65": 1.83, "Ta72": 1.84, "Ta43": 1.78}, "their_changes_from_the_clean_stack": {"C61": 0.38, "Ta65": -0.04, "Ta72": -0.04, "Ta43": -0.06}, "spin_on_the_near_atoms_muB": 0.0, "shift_of_the_oxide's_bands_eV_by_distance_from_that_interface": {"4 Å": 0.0, "7 Å": 0.0, "10 Å": 0.0, "12 Å": 0.0, "15 Å": 0.0}}}, "run_times": ["survey of an interstitial's places with the learned potential PET-MAD (311 atoms): 71 s on 16 vCPUs (Intel Xeon).", "search of the defect's forms with the learned potential PET-MAD (311 atoms): 212 s on 16 vCPUs (AMD EPYC).", "relaxation with r²SCAN, 10 runs (310 to 311 atoms): 148 to 1,026 s each on 32 vCPUs (AMD EPYC, AMD EPYC 9755, Intel Xeon).", "single point with r²SCAN, 4 runs (310 to 311 atoms): 524 to 4,221 s each on 32 vCPUs (AMD EPYC, AMD EPYC 9755, Intel Xeon).", "relaxations with a learned potential, and not DFT (311 atoms): 12 s on one shared H100.", "single point with HSE06 (310 atoms): 305 s on one H200.", "single point with HSE06 (311 atoms): 401 s on one H100.", "single point with LAK, 2 runs (310 to 311 atoms): 1,358 to 4,349 s each on 32 vCPUs (AMD EPYC, AMD EPYC 9755).", "single point with PBEsol, 2 runs (310 to 311 atoms): 994 to 2,642 s each on 32 vCPUs (AMD EPYC, AMD EPYC 9755)."]}